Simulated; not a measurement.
{"formula": "Th2O(PO4)2", "space_group": "Cmce", "property": "point defect", "of": {"defect": "F on O's site", "site": ["O", "4a", 0, 0, 0]}, "method": {"name": "HSE06 supercell at one k-point, with the atoms held where r²SCAN left them after a search in PBEsol, and corrected for its size", "program": "VASP 6.6.1, with our DFT code for the band gap and the permittivities, and pydefect 0.10.1 for the correction"}, "notes": ["Each charge's spin was chosen at a k-point that splits degenerate levels, and in PBEsol unless another came close there, so a higher one may be the true one. Only the nearest neighbours are listed, so longer bonds may be left out.", "The remaining notes are on the crystal's structure and ground state.", "The gap in r²SCAN is typically 20 to 30% too narrow, by our tests."], "caution": "Some of these results are doubtful; see the notes after them.", "values": {"host_band_gap_eV": 6.95, "stable_charges": null, "transition_levels": [{"charges": "+1/0", "above_valence_band_eV": 5.99, "below_conduction_band_eV": 0.96}, {"charges": "0/-1", "above_valence_band_eV": null, "below_conduction_band_eV": null}]}, "structure": {"cell": {"a": 7.219, "b": 9.266, "c": 12.915}, "sites": [["Th", "8f", 0, 0.2072, 0.0725], ["P", "8f", 0, 0.1104, 0.3595], ["O", "4a", 0, 0, 0], ["O", "8f", 0, 0.0519, 0.6236], ["O", "8f", 0, 0.1462, 0.2448], ["O", "16g", 0.167, 0.1822, 0.416]], "relaxed_in": "r²SCAN", "starting_structure": "a calculated one from the Materials Project"}, "ground_state": {"method": "r²SCAN", "program": "our DFT code", "energy_above_hull_meV_per_atom": 9, "magnetic_order": "none"}, "notes_on_the_results": {"notes": ["Charges from +1 to −1 were calculated, in a supercell of 104 atoms whose images lie 11.7 Å apart. There, at one mean-value k-point, away from Γ, VASP relaxed 13 defect structures with PBEsol, and then, with r²SCAN, the best at each charge that the defect held. A relaxation stops, often at its first step in the second functional, once it is predicted to gain under 4 meV more in the first or 8 meV in the second, and that gain is counted. One that runs out of steps may have up to 50 meV left. The size correction (after Kumagai and Oba) uses a static permittivity of 8.7 to 9.6 by axis. Of three sites it is on the one that is lowest at a charge of +1, by 1.39 and 1.73 eV in PBEsol. Its other charges were started only there, and on another site its levels may differ. Of the four sites that O has, only three were calculated.", "VASP then ran HSE06 on three of the defect's structures and on the perfect cell, with the atoms held. Those are the states that were stable in r²SCAN or might become so, and the hybrid hasn't tested any other charge. The valence-band top is the perfect cell's highest level, moved by r²SCAN's step from its k-point to the true top, and the gap of 7.0 eV is HSE06's by our DFT code. These values leave out spin–orbit coupling, which narrows the ground state's gap by 0.10 eV.", "The study in r²SCAN has these doubts. At a charge of −1, but for the move of the conduction-band bottom to HSE06's, electrons are bound hardly more deeply than in the perfect crystal, if at all, and may lie on the host. So that charge isn't counted. Whether a charge more negative than 0 is stable isn't known, since that turns on an energy that this method can't give. The hybrid ran only on its structures, so a level beside a charge of −1 isn't settled here either.", "As the Fermi level rises through the gap, the defect's charge seems to go from +1 to 0, then −1. (+1/0) lies 5.99 eV above the valence-band top and 0.96 eV below the conduction-band bottom. (0/−1) isn't settled, and came out 6.64 eV above the valence-band top and 0.32 eV below the conduction-band bottom.", "Counting from the valence-band top, the study from r²SCAN's energies, in the same gap, has (+1/0) at 5.68 eV; (0/−1) at 6.43 eV. Not all of that study's levels are settled.", "At a charge of +1, it has 2 Th at 2.31 Å, where O had 2 Th at 2.14 Å. At a charge of 0, with one unpaired electron and 89% of the atoms' spin on two Th, it has 2 Th at 2.32 to 2.38 Å and 2 O at 2.81 Å, where O had 2 Th at 2.14 Å, and lies 1.1 Å off the site. At a charge of −1, with two unpaired electrons and 88% of the atoms' spin on two Th, it has 2 Th at 2.30 to 2.37 Å and 3 O at 2.75 to 2.78 Å, where O had 2 Th at 2.14 Å, and lies 1.3 Å off the site.", "Much of the conduction-band bottom lies on Th, whose 5f levels r²SCAN misplaces, so the defect's levels are less sure than usual.", "In r²SCAN another spin lay about as low at a charge of −1. The hybrid wasn't run with that spin, so such a charge may be more stable than it seems here.", "HSE06 often makes so wide a gap too narrow, by a few tenths of an eV or, in the widest, by over 2 eV, so levels may lie further from one edge or both than is given, and one just inside the true gap may be missed."], "on_the_method": {"known_error": "Twenty donors' levels were 0.13 eV from measured ones on average, but the eight deeper than 0.1 eV were 0.3 off and the worst 1.2."}}, "run_times": {"this_property": ["Our DFT code, r²SCAN single point (26 atoms, 24 k-points): 16 s on 4 vCPUs (Intel Xeon).", "Our DFT code, HSE06 single point (26 atoms, 16 k-points): 49 s on 16 vCPUs (AMD EPYC).", "Our DFT code, r²SCAN single point with band energies (26 atoms, 75 k-points, bands at 4 k-points): 6 s on 16 vCPUs (AMD EPYC).", "Our DFT code, r²SCAN DFPT Γ-point phonons, permittivity and Born charges with their ground state (26 atoms, 24 k-points, further k-points of its own for the field's response): 84 s on 16 vCPUs (Intel Xeon).", "pydefect, finite-size charge corrections, 15 runs: 2 to 5 s each on 4 vCPUs, summing to 36 s.", "Its runs, timed or not, include those on the perfect crystal, and the semilocal search for the defect's structures."]}}